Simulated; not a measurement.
{"formula": "Sc2Fe", "space_group": "I4/mmm", "property": "plasma frequency and Fermi velocity", "method": {"name": "r²SCAN", "program": "The DFT code and BoltzTraP2 26.3.1", "known_error": "In our tests on 28 metals, its plasma frequencies missed the measured ones by 13% in the median and were mostly too high, most of all in the magnets Fe and FeSn, at 1.7 and 2.6 times the measured."}, "notes": ["BoltzTraP2 interpolated the bands from 2876 irreducible k-points. The sums over the Fermi surface are at 300 K, without spin–orbit coupling. The plasma frequency is Drude's, unscreened. All electrons are taken to have one mean free path λ, which isn't calculated. Correlations that make electrons heavier are left out.", "These are the figures of the magnetic order that is given, and can change much with that order.", "The remaining notes are on the crystal's structure and ground state.", "r²SCAN puts the magnetic metals Cr, Fe and Co too low in energy beside many of their compounds, so one that has been made can seem unstable, most of all where that element is among its competing phases."], "caution": "The crystal's structure or ground state is in some doubt; see the notes after the results.", "structure": {"cell": {"a": 3.136, "c": 11.348}, "sites": [["Sc", "4e", 0, 0, 0.3698], ["Fe", "2a", 0, 0, 0]], "relaxed_in": "r²SCAN", "starting_structure": "a calculated one, made by putting other elements into a structure from the Materials Project or the Crystallography Open Database and relaxing it with the learned potential PET-OMat"}, "values": {"plasma_frequency_eV": 1.85, "rms_fermi_velocity_1e5_m_per_s": 2.82, "resistivity_times_mean_free_path_1e-16_ohm_m2": 44.7, "lowest_plasma_frequency_eV": 1.22, "highest_plasma_frequency_eV": 2.69, "resistivity_times_mean_free_path_along_best_axis_1e-16_ohm_m2": 22.9, "resistivity_times_mean_free_path_along_worst_axis_1e-16_ohm_m2": 85.2}, "ground_state": {"method": "r²SCAN", "program": "dft", "energy_above_hull_meV_per_atom": 110, "magnetic_order": "antiferromagnetic", "kind_of_order_is_decided_in_this_method": false}, "notes_on_the_results": {"notes": ["The plasma frequency is 1.22 eV in the ab plane and 2.69 along c, with a root mean square of 1.85. On their own k-mesh, these sums have 0.30 states per eV and atom at the Fermi level.", "The resistivity times λ is 85.2 × 10⁻¹⁶ Ω m² in the ab plane and 22.9 along c, with a harmonic mean of 44.7.", "The remaining notes are on the crystal's structure and ground state.", "The magnetic order is undecided, since the lowest states are too close to rank with confidence. DFT often gives a metal weak moments that the real one lacks, so this one's may not be real."]}, "run_times": {"this_property": ["r²SCAN single point with band energies, 14 runs (12 atoms, 1,024 k-points, spin-polarised): from 47 s (bands at 83 k-points) to 95 s (bands at 555 k-points) on 16 vCPUs (AMD EPYC), summing to 18 min.", "BoltzTraP2, band interpolation and Boltzmann transport, 5 runs (12 atoms, 14 bands): from 5 s (83 irreducible k-points) to 70 s (2,876 irreducible k-points) on 4 vCPUs (AMD EPYC), summing to 1.7 min.", "Together these used 5.0 vCPU-hours."]}}